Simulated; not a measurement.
{"formula": "CaTi(BO3)2", "space_group": "R-3", "property": "Bader charges", "method": {"name": "r²SCAN, with Bader's analysis of the density", "program": "our DFT code", "known_error": "In our tests on over 100 crystals, our DFT code's and VASP's mean charges of an element differed by 0.01 e in the median, and by about 0.3 e at most, in perchlorates, where our DFT code's match a calculation with all the electrons."}, "notes": ["A Bader charge is not an oxidation state: in a salt it's usually smaller, and in an alloy it also counts how the atoms share the space.", "Our own script averages the atoms' charges, and gives any maximum of the density on a bond between two like atoms of a non-metal or metalloid to those atoms.", "The remaining notes are on the crystal's structure and ground state.", "In a wide-gap oxide of Ti, V, Nb, Ta, Mo or W, the gap in r²SCAN is typically 0 to 15% below the measured edge of absorption, by our tests."], "structure": {"cell": {"a": 4.816, "c": 15.602}, "sites": [["Ca", "3a", 0, 0, 0], ["Ti", "3b", 0, 0, 0.5], ["B", "6c", 0, 0, 0.2385], ["O", "18f", 0.0273, 0.4082, 0.9071]], "relaxed_in": "r²SCAN", "starting_structure": "a calculated one, made by putting other elements into a structure from the Materials Project or the Crystallography Open Database and relaxing it with the learned potential PET-OMat"}, "values": {"mean_charges_e": {"Ca": 1.67, "Ti": 2.43, "B": 2.42, "O": -1.49}, "mean_basin_volumes_Å3": {"Ca": 11.9, "Ti": 6.8, "B": 1.5, "O": 13.8}}, "ground_state": {"method": "r²SCAN", "program": "our DFT code", "energy_above_hull_meV_per_atom": 7, "magnetic_order": "none"}, "run_times": {"this_property": ["Our DFT code, r²SCAN single point with Bader charges (10 atoms, 432 k-points): 11 s on 4 vCPUs (AMD EPYC)."]}}